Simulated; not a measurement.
{"step": "Rh(acac)(cod)* → Rh(cyclo[CCH2CH2CHCHCH2CH2CH])(acac)* + H*", "covered_by": "B*, 20 in the cell, or 11.2 a nm²", "abbreviations": {"acac": "acetylacetonate, C5H7O2", "cod": "1,5-cyclooctadiene, C8H12"}, "face": "Rh(211)", "about": "Part of a network of reactions for the thermal atomic layer deposition of Rh on itself. The slab was cut from the crystal at rev-vdW-DF2's lattice (a = 3.811 Å), and is 8.4 Å thick, with its lowest 50% of atoms held. It has (111) terraces three atoms wide, between (100) steps. In rev-vdW-DF2's tests of this slab with Cl, CO and an adatom, a finer k-mesh than the energies' moved an energy of adsorption by up to 0.02 eV (1.3%), a wider cell (where the site was the same) by 0.006 eV (0.4%), and more held layers by 0.03 eV (1.7%), where the percentages are of those energies' mean size. The clean slab has no moment in rev-vdW-DF2, but r²SCAN+rVV10 has a magnetic state that is 2 meV an atom lower, which isn't used.", "method": "Plane-wave PAW DFT in our DFT code. rev-vdW-DF2 made the structures and vibrations, from starts that learned potentials proposed, and r²SCAN+rVV10, optB88-vdW and RPBE are single points on those structures. optB88-vdW is close kin to rev-vdW-DF2, so their agreement shows little. RPBE has no dispersion, so it binds large fragments too weakly, to the slab and to each other. A star marks what is adsorbed. Energies are electronic, with no zero-point energy unless they say so. PET-MAD ran with D3 dispersion. The slab is Rh120, with its lowest 60 atoms held, in a cell of 1.78 nm² by 27.5 Å, with a dipole correction. Its k-mesh is 2×2 shifted for structures and 2×2 shifted for energies, which are extrapolated from a Gaussian smearing of 0.2 eV. Each energy had a search for lower electronic states. rev-vdW-DF2's also tested for a magnet, and the other methods have spin only where it found one. In a bond or a structure the slab's atoms are marked (s) and the layer's (l), and z is from the slab's highest atom under the layer alone. Atoms count as bonded within 1.22 times the sum of their covalent radii plus 0.1 Å, and hollows of different stacking aren't told apart. Wavenumbers are with the slab held still, so by the reduced mass the stretch of a bond to one of its atoms is too low, by up to about half where that atom is much the lighter. The layer is held still too, so the stretch of a heavy atom's bond to one of its light atoms can be several times too low. The layer serves as the surface. Its atoms stay near their places in the lowest arrangement found in which all touch the slab, and none of the slab's moves by over about 1.8 Å. Each energy is taken against that layer alone. Whatever the equation names is added to the whole layer. Whether such a layer would form, or last at a process's temperature, isn't tested here. Each reactant and product is at its lowest found, in a cell of its own with the whole layer.", "the_layer_alone_in_rev-vdW-DF2": {"copies_by_their_bonds": {"B to 5 Rh": 11, "B to 6 Rh": 6, "B to 7 Rh": 2, "B to 3 Rh": 1}, "contacts_of_bonding_length_between_copies": {"B–B": 2}, "copies_under_a_slab_atom": 9, "it_rebuilds_the_face": "It moves atoms of the slab by up to about 1.6 Å."}, "search": "The learned potential PET-MAD began 18 scans and 40 guesses with the bonds half made, and refined the lowest. DFT tried 3 of its lowest paths, and a lower one may exist. Moves between sites are taken to be faster than the step.", "known_errors": ["Against 15 barriers of small molecules on Ru, Rh, Ir and NiAl, derived from measurements (three are those of functionals that match molecular beams, one of them RPBE), the mean absolute error was 0.41 eV (46% of the mean size) in rev-vdW-DF2, 0.50 (55%) in r²SCAN+rVV10, 0.35 (39%) in optB88-vdW and 0.16 (18%) in RPBE. On average rev-vdW-DF2 put the 7 from the gas 0.56 eV (77%) too low, the 5 splittings on the surface 0.29 eV (31%) too low and the 3 recombinations 0.28 eV (22%) too high. In rev-vdW-DF2, 29 differences between them of over 0.2 eV (0.87 on average) were 58% off, and 86% had the right sign. So rev-vdW-DF2 missed our pass mark (0.2 eV and 25%, with differences under 50% off and 85% right in sign). RPBE met it. Trends between faces are barely tested. No measured case had a halogen, a precursor or a large ligand, or was on Mo or a silicide.", "In all 26 whole reactions that were checked against tabulated enthalpies (of metal halides, carbonyls and RuO₄), all four methods put the way from the gaseous precursor to the film too far uphill, by a mean 1.6 to 1.9 eV a molecule (47% to 57% of the mean size). Their spread doesn't show this error, and how it's shared among the steps is unknown.", "That check is of clean faces. Among spectators only two values were checked, water's binding among O on Ru and CO's barrier to burning among O on Rh (with 0.44 of a layer, against the measured 0.5), and the mean absolute error was 0.18 eV (20% of the mean size) in rev-vdW-DF2, 0.33 (37%) in r²SCAN+rVV10, 0.18 (21%) in optB88-vdW and 0.27 (30%) in RPBE. These are too few for a pass.", "A lower arrangement may exist. A fragment that is no step's reactant has seldom had such a start.", "Of 161 random states and tops on covered faces, a search twice as long from another seed found one lower by over 0.1 eV for 29 (18%), by 1.12 eV at most, and only a higher one for 25. It found one for 1 of the 2 that had none.", "In 14 random cases with no spin in the narrower cells, VASP's r²SCAN+rVV10 gave the saddles' heights over their two ends within 0.008 eV of this program's on average (1.0% of their mean size), and 0.04 eV at worst."], "outcome": "The top is a saddle that was converged on DFT's forces, with a negative curvature along its mode. DFT relaxations from its two sides gave the structures before and after it. Those could stop at 0.05 eV/Å, so either may be a shelf and no true minimum.", "top_above_the_reactants_eV": {"covered": {"rev-vdW-DF2": 0.53, "r²SCAN+rVV10": 0.49, "optB88-vdW": 0.75, "RPBE": 1.04, "range": "0.55 eV, 78% of their mean size (0.26 eV without RPBE)"}, "clean": {"rev-vdW-DF2": 0.27, "r²SCAN+rVV10": 0.3, "optB88-vdW": 0.26, "RPBE": 0.28}}, "top_above_the_free_molecule_eV": {"covered": {"rev-vdW-DF2": -2.46, "r²SCAN+rVV10": -3.08, "optB88-vdW": -2.36, "RPBE": 1.16, "range": "4.24 eV, 187% of their mean size (0.72 eV without RPBE)", "signs": "differ, but only by RPBE's"}, "clean": {"rev-vdW-DF2": -3.24, "r²SCAN+rVV10": -3.96, "optB88-vdW": -3.19, "RPBE": 0.12}}, "rise_of_the_top_from_the_clean_face_eV": {"rev-vdW-DF2": 0.78, "r²SCAN+rVV10": 0.88, "optB88-vdW": 0.83, "RPBE": 1.04, "range": "0.26 eV, 29% of their mean size (0.10 eV without RPBE)", "signs": "agree"}, "rates": {"about": "By transition-state theory, at kT/h over the highest in free energy of the top and the two sides, with no tunnelling, diffusion or count of equivalent paths. Where two fragments meet, a constant is per site, and is to be multiplied by both coverages. The adsorbate's atoms vibrate harmonically on a rigid slab, with imaginary modes and those under 50 cm⁻¹ raised to that, which understates the entropy of what is loosely bound. They leave out the layer's own vibrations and the entropy of its arrangements. The products apart have no energy here, so no rise to them is counted.", "°C": [200, 300, 400], "forward": {"rev-vdW-DF2_zero_point_change_to_the_top_eV": -0.18, "rev-vdW-DF2_prefactor_over_the_top_at_300_°C_per_s": "4.0e+12", "log10_rate_constant_per_s": {"rev-vdW-DF2": [8.8, 9.5, 10.1], "r²SCAN+rVV10": [9.3, 9.9, 10.4], "optB88-vdW": [6.5, 7.6, 8.4], "RPBE": [3.4, 5.1, 6.3], "range": [5.9, 4.8, 4.1], "range_without_RPBE": [2.8, 2.3, 2.0]}}, "from_the_gas": {"about": "Of an ideal gas that is trapped at every collision, and then either leaves or takes this step, on 15 sites a nm².", "collisions_per_site_and_s_at_10_Pa": [4600.0, 4200.0, 3800.0], "log10_chance_per_collision": {"rev-vdW-DF2": [0.0, 0.0, 0.0], "r²SCAN+rVV10": [0.0, 0.0, 0.0], "optB88-vdW": [0.0, 0.0, 0.0], "RPBE": [-18.3, -16.4, -15.0], "range": [18.3, 16.4, 15.0], "range_without_RPBE": [0.0, 0.0, 0.0]}}}, "in_rev-vdW-DF2": {"apart": {"Rh(acac)(cod)*": "Rh to 1 Rh; C to 1 Rh (×3); O to 1 B; O to 1 Rh"}, "along_the_path": {"before": {"eV_against_the_top_on_the_structures_mesh": -0.39, "parting_C26–H27_Å": 1.11, "bonded": "Rh to 3 Rh; C to 1 Rh (×3); O to 1 Rh (×2)"}, "top": {"eV_against_the_top_on_the_structures_mesh": 0.0, "parting_C26–H27_Å": 1.59, "bonded": "Rh to 3 Rh; C to 1 Rh (×4); O to 1 Rh (×2); H to 2 Rh"}, "after": {"eV_against_the_top_on_the_structures_mesh": -0.12, "parting_C26–H27_Å": 2.23, "bonded": "Rh to 3 Rh; C to 1 Rh (×4); O to 1 Rh (×2); H to 3 Rh"}}, "at_the_top": {"bonds_to_the_slab_Å": {"Rh1–Rh(s)": [2.85, 2.89, 2.94], "C6–Rh(s)": [2.22], "O7–Rh(s)": [2.23], "C8–Rh(s)": [2.23], "C10–Rh(s)": [2.21], "O15–Rh(s)": [2.11], "C26–Rh(s)": [2.12], "H27–Rh(s)": [1.75, 1.83]}, "own_bonds_Å": {"C2–C6": 1.51, "Rh1–O7": 2.07, "C6–O7": 1.35, "C6–C8": 1.44, "C8–C10": 1.46, "C10–C11": 1.52, "Rh1–O15": 2.25, "C10–O15": 1.35, "Rh1–C16": 2.13, "Rh1–C18": 2.1, "C16–C18": 1.43, "C18–C20": 1.51, "C20–C23": 1.53, "Rh1–C26": 2.09, "C23–C26": 1.52, "Rh1–C28": 2.09, "C26–C28": 1.42, "C28–C30": 1.52, "C16–C33": 1.52, "C30–C33": 1.54}, "bader_charge_e": -0.34, "bader_charges_e": {"Rh1": 0.62, "C2": 0.04, "C6": 0.55, "O7": -1.04, "C8": -0.11, "C10": 0.55, "C11": 0.01, "O15": -1.02, "C16": -0.09, "C18": -0.07, "C20": 0.04, "C23": 0.04, "C26": -0.21, "C28": -0.08, "C30": 0.05, "C33": 0.05}, "work_function_eV": {"the_layer_alone": 5.22, "with_it": 4.33}, "wavenumbers_cm-1": "435i 60 72 82 104 111 120 153 158 167 170 187 200 206 222 231 245 257 283 293 300 338 349 388 395 407 416 477 479 496 524 535 560 575 633 665 681 693 781 796 807 817 843 850 858 866 887 900 953 959 962 978 980 1000 1004 1004 1041 1071 1091 1132 1153 1163 1173 1193 1202 1236 1247 1260 1270 1281 1293 1302 1309 1338 1344 1348 1389 1394 1395 1410 1411 1412 1420 1422 1425 1426 1453 2794 2822 2898 2901 2905 2921 2941 2948 2957 2984 2985 2986 2999 3013 3027 3028 3034 3043", "structure_Å": "Rh1 0.00 0.00 1.24; C2 2.69 3.25 2.29; H3 2.57 2.99 3.35; H4 2.74 4.34 2.19; H5 3.64 2.82 1.94; C6 1.54 2.66 1.51; O7 1.57 1.32 1.50; C8 0.37 3.48 1.28; H9 0.44 4.49 1.69; C10 -1.01 3.06 0.99; C11 -2.12 3.76 1.74; H12 -3.09 3.57 1.26; H13 -2.16 3.36 2.77; H14 -1.96 4.85 1.80; O15 -1.28 1.77 0.71; C16 0.01 -0.61 3.28; H17 0.28 0.26 3.89; C18 1.07 -1.24 2.56; H19 2.07 -0.80 2.65; C20 1.05 -2.69 2.14; H21 1.21 -3.37 3.01; H22 1.93 -2.86 1.47; C23 -0.22 -3.06 1.37; H24 0.00 -3.87 0.65; H25 -1.00 -3.47 2.03; C26 -0.77 -1.84 0.64; H27 -1.36 -2.40 -0.72; C28 -1.80 -1.06 1.22; H29 -2.46 -0.50 0.54; C30 -2.36 -1.25 2.62; H31 -3.03 -2.13 2.65; H32 -3.00 -0.37 2.82; C33 -1.26 -1.34 3.69; H34 -1.02 -2.39 3.91; H35 -1.64 -0.92 4.63; Rh(s) -0.69 1.37 -1.27; Rh(s) -0.04 -1.39 -1.29; Rh(s) 2.13 0.63 -0.54; Rh(s) 1.55 3.36 -0.60; Rh(s) -1.24 3.98 -1.01; Rh(s) -1.88 -2.97 -2.38"}}, "notes": ["Rh(acac)(cod)* is bound differently on the clean face (Rh to 5 Rh; C to 1 Rh (×4); O to 1 Rh (×2); H to 1 Rh), so the two faces' values are of unlike states.", "Rh(acac)(cod)* is taken as it lands from the gas, with no full bond from its Rh to the slab. A form with one may be much lower, and may be the one in which it lands on another face.", "The two faces' tops are bound in unlike ways, so their difference includes a change of path.", "In RPBE the reactant lies above the free molecule at this structure, so barriers and rates from that state mean little there."], "doubts": ["Some of these results are doubtful; see the notes after them."], "notes_on_the_results": {"doubts": ["Rh(acac)(cod)* moves an atom of the slab or the layer by 0.93 Å, so it doesn't simply lie on the face as that was cut."]}, "run_times": ["a search for a fragment's layers with the learned potential PET-MAD (162 atoms): 10,032 s on 16 vCPUs (AMD EPYC).", "anneals by molecular dynamics, and relaxations with a learned potential, and not DFT (140 atoms): 76 s on one shared H100.", "relaxations with a learned potential, and not DFT (140 atoms): 1 s on one shared H100.", "rev-vdW-DF2 relaxation of a slab in our DFT code, 4 runs (140 atoms): 194 to 329 s each on 16 vCPUs (AMD EPYC).", "rev-vdW-DF2 single point on a slab in our DFT code, with a search for lower electronic states, 4 runs (140 to 175 atoms): 91 to 1,140 s each on 16 vCPUs (AMD EPYC, Intel Xeon).", "a search for a fragment's poses with the learned potential PET-MAD (175 atoms): 4,739 s on 16 vCPUs (Intel Xeon).", "a search for a step's saddles with the learned potential PET-MAD (175 atoms): 3,463 s on 16 vCPUs (AMD EPYC).", "rev-vdW-DF2 search for a saddle and its ends in our DFT code, with the learned potential PET-MAD choosing the steps (175 atoms): 3,872 s on 16 vCPUs (AMD EPYC).", "r²SCAN+rVV10 single point on a slab in our DFT code, with a search for lower electronic states, 2 runs (140 to 175 atoms): 382 to 618 s each on 16 vCPUs (AMD EPYC, Intel Xeon).", "optB88-vdW single point on a slab in our DFT code, with a search for lower electronic states, 2 runs (140 to 175 atoms): 162 to 731 s each on 16 vCPUs (Intel Xeon).", "RPBE single point on a slab in our DFT code, with a search for lower electronic states, 2 runs (140 to 175 atoms): 81 to 99 s each on 16 vCPUs (AMD EPYC).", "rev-vdW-DF2 force constants of an adsorbate by finite differences in our DFT code, 6 runs (175 atoms): 2,465 to 2,837 s each on 16 vCPUs (AMD EPYC, Intel Xeon)."]}